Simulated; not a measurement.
{"property": "hyperfine couplings of a paramagnetic defect, as ESR and ENDOR would see them", "host": "wurtzite GaN", "formula": "GaN", "defect": "In on a site of Ga next to Mn on a site of Ga", "symbol": "In_Ga–Mn_Ga", "charge": -1, "spin_S": "5/2", "method": "Every coupling is calculated by DFT, and not measured, in the plane-wave PAW program VASP 6.6.1 (a patched build), with the tensors as in Szász, Hornos, Marsman and Gali (Phys. Rev. B 88, 075202). Each is under its method's name: the screened hybrid HSE06; DD-PBE0, an unscreened hybrid with a share of 1/ε∞ = 0.184 of exact exchange (with ε∞ from r²SCAN in our DFT code); the meta-GGA r²SCAN; or the GGA PBEsol. With less exact exchange a trapped carrier tends to spread further. The cell has 156 sites, on r²SCAN's lattice from our DFT code, with the Γ point alone, a cutoff of 405 eV and the PAW files Ga_d_GW, In_d, Mn_pv and N. The starting structure and the spin came from an earlier search over sites, shapes and spins, in r²SCAN and HSE06 in our DFT code. HSE06 relaxed it at that spin, aiming at forces under 0.05 eV/Å. Each method was then made self-consistent at that one structure and spin, from HSE06's orbitals. To show the one k-point's error, which is probably smaller in the hybrids, PBEsol was also run on a 2×2×2 Monkhorst–Pack mesh. The contact term includes VASP's perturbative term for the core's polarisation at Mn and N, which VASP finds with a GGA's potential in every method. It leaves out the frozen core's polarisation at Ga and In. No zero-field splitting is given, since this method can't give one for spins on heavier atoms or on separate anions. The calculation is scalar-relativistic, with no spin–orbit coupling, and so has no g shift and no orbital term. It has no vibrations either. Nuclear spins, moments and abundances are from EasySpin's table, after Stone (IAEA INDC(NDS)-0658 and 0650).", "lab_check": "For transition-metal guests' own nuclei, the method missed its check against 28 measured couplings: HSE06's median error in a coupling's size was 39%, with 8 within 30%. DD-PBE0's was 39%, r²SCAN's 51% and PBEsol's 48%. Even the 16 d³ and d⁵ ions of V to Fe, which have little orbital moment, were all too small in size in HSE06, by 30 to 57%. The 5 d⁷ and d⁸ ions of Co, Ni and Cu, whose orbital term is left out, were all too large, by 15 to 216%. For nuclei other than transition-metal guests' own, the method passed its check against 73 measured couplings of 45 centres: HSE06's median error in a coupling's size was 7%, with 65 within 30%. DD-PBE0's was 7%, r²SCAN's 10% and PBEsol's 19%. HSE06's median error in 16 measured quadrupole couplings' sizes was 8%, and 58 of 71 centres had the point group of their source's model. Signs weren't checked, and many of the measured values were read from abstracts or from others' tables. Another 8 measured centres have no finished calculation.", "known_error": "In tests in HSE06 on a few centres, the largest coupling of the atom with the most spin changed by up to 7% in a cell twice as large (5 centres, in SiC, AlN, Si₃N₄ and HfO₂), by up to 3% with a higher cutoff and finer grids (9 centres), and by under 1% when relaxed further (10). In the first two of those tests, weaker couplings changed by up to 11% and 6%. All of those were at the Γ point. For five more centres in smaller cells of InGaZnO₄, In₂O₃ and ZnO, three of them at a mean-value point, the higher cutoff and finer grids changed none by over 4%. In narrower gaps the spin reaches further, and the errors are larger: for Se⁺ in Si, in PBEsol, 512 sites on a mesh changed the nearest Si's coupling by about 20%, and a weaker one by over a factor of two. Each PAW file was tested on a few small radicals or free ions, against all-electron X2C in PySCF in the same functional, with the coupling's operator by our own code. Each isotope below has VASP's error in a for the worst test with s-like spin, and for the worst with pure p or d spin, whose a comes from polarisation alone, where there was such a test. Those errors are percentages of the all-electron HSE06 value, and a positive one lies on the side away from zero. With p or d spin, much of r²SCAN's and PBEsol's difference from HSE06 in a is this error in the core's treatment, so b and the atoms' spins compare the functionals more fairly. The field gradients weren't tested in that way. Quadrupole couplings of B, Zn, Ga, Ge and In may be somewhat off. Searching 61 defects again, with three times the random moves, found a lower state at 7 of their 183 stable charges (4%).", "definitions": "Couplings are for H = S·A·I, with the state's whole spin S, and include the sign of the isotope's magnetic moment. The isotropic part a is the contact term. The axial part b is half of the dipolar principal value of largest size, so an axial tensor has a + 2b along its axis and a − b across it. At g = 2, 28.0 MHz splits a line by 1 mT. Vzz is the electric field gradient's principal value of largest size, and η is |Vxx − Vyy|/|Vzz|. In the methods other than HSE06, b and Vzz are from the principal values whose axes lie nearest to HSE06's. An atom's spin is the net spin, in electrons, of all the space that is nearer to it than to any other atom, so a vacancy's is shared among its neighbours. The parts by angular momentum are those within its PAW sphere, which misses much of a diffuse orbital and can take in some of a neighbour's. Places are in Å from the defect's middle. They and the axes are in the Cartesian frame of the primitive cell below. A small v is a vacancy.", "notes": ["Spin lies in the d shell of Mn. Except in high-spin d⁵ and octahedral d³, the missing orbital term can change its couplings by up to a factor of three, or even their sign."], "structure_in_HSE06": {"in_words": "One In lies on a 4-fold site of Ga, with 4 N at 2.08 to 2.11 Å. One Mn lies on a 4-fold site of Ga, with 4 N at 2.06 to 2.07 Å. Those two atoms are 3.21 Å apart.", "atoms_as_element_x_y_z_spin": ["In 0.81 -0.46 -1.31 0.01", "Mn -0.81 0.46 1.31 4.56", "N 0.91 -0.53 0.77 0.07", "N -0.78 0.45 3.37 0.07", "N -2.48 -0.53 0.59 0.06", "N -0.78 2.41 0.59 0.06", "N -0.91 0.53 -2.01 0.01", "N 2.54 0.52 -2.01 0.00", "N 0.81 -2.46 -2.01 0.00"]}, "spin_on_all_atoms_by_element": {"HSE06": {"Ga": 0.11, "In": 0.01, "Mn": 4.56, "N": 0.33}, "DD-PBE0": {"Ga": 0.12, "In": 0.01, "Mn": 4.51, "N": 0.36}, "r²SCAN": {"Ga": 0.13, "In": 0.01, "Mn": 4.47, "N": 0.4}, "PBEsol": {"Ga": 0.17, "In": 0.01, "Mn": 4.33, "N": 0.49}, "PBEsol on the mesh": {"Ga": 0.17, "In": 0.01, "Mn": 4.33, "N": 0.48}}, "isotopes": {"⁵⁵Mn": {"I": "5/2", "γ/2π_MHz/T": 10.529, "Q_barn": 0.33, "natural_abundance_percent": 100.0, "tests_on_radicals": {"with pure d spin": {"all_electron_a_in_HSE06_MHz": -291, "VASP's_error_percent": {"HSE06": -9, "r²SCAN": 13, "PBEsol": 0}}}}, "¹¹⁵In": {"I": "9/2", "γ/2π_MHz/T": 9.386, "Q_barn": 0.77, "natural_abundance_percent": 95.71, "tests_on_radicals": {"with s-like spin": {"all_electron_a_in_HSE06_MHz": 3007, "VASP's_error_percent": {"HSE06": -3, "r²SCAN": 0, "PBEsol": 1}}, "with pure p spin": {"all_electron_a_in_HSE06_MHz": -489, "VASP's_error_percent": {"HSE06": -3, "r²SCAN": 2, "PBEsol": -2}}, "VASP's_error_in_b_in_HSE06_percent": 0}}, "⁶⁹Ga": {"I": "3/2", "γ/2π_MHz/T": 10.248, "Q_barn": 0.171, "natural_abundance_percent": 60.108, "tests_on_radicals": {"with s-like spin": {"all_electron_a_in_HSE06_MHz": 1783, "VASP's_error_percent": {"HSE06": -1, "r²SCAN": -3, "PBEsol": 0}}, "with pure p spin": {"all_electron_a_in_HSE06_MHz": -310, "VASP's_error_percent": {"HSE06": 22, "r²SCAN": 31, "PBEsol": 5}}, "VASP's_error_in_b_in_HSE06_percent": -2}}, "¹⁴N": {"I": "1", "γ/2π_MHz/T": 3.078, "Q_barn": 0.02044, "natural_abundance_percent": 99.632, "tests_on_radicals": {"with s-like spin": {"all_electron_a_in_HSE06_MHz": 127, "VASP's_error_percent": {"HSE06": 2, "r²SCAN": 13, "PBEsol": 5}}, "with pure p spin": {"all_electron_a_in_HSE06_MHz": 26.2, "VASP's_error_percent": {"HSE06": 6, "r²SCAN": 67, "PBEsol": 22}}, "VASP's_error_in_b_in_HSE06_percent": 3}}}, "about_the_shells": "No symmetry was imposed on the runs. The approximate point group has those of the crystal's operations that keep the nearby atoms within 0.07 Å (0.2 Å in a flexible network, if its bonds match), and the main spins and their couplings within 15%, in HSE06 or on a mesh if one was run. Spins and tensors are averaged over it, since the supercell and its k-point often have less symmetry than the defect. Where they split like nuclei by more than that, the group found is too low. A shell is the nuclei of one element that lie about as far from the defect's middle and whose principal values match within about 5% of the largest, by symmetry or by chance. Its values are their mean, and its place, neighbours and axis are those of one of them. Only the defect's own atoms, those with the most spin and the most strongly coupled are given, and none that lies nearly as close to the defect's image in the next cell. The values are for one frozen structure, whose spin can be gathered on fewer atoms than ESR finds. A real centre that hops or tunnels between like distortions shows their average, and one on another of the host's sites may differ.", "approximate_point_group": "Cs", "shells": [{"nucleus": "⁵⁵Mn", "count": 1, "role": "the defect's own and the one with the most spin in HSE06", "place_Å": "-0.81 0.46 1.31", "neighbours": "4 N at 2.06 to 2.07 Å", "spin_on_each_atom": {"HSE06": 4.557, "DD-PBE0": 4.515, "r²SCAN": 4.466, "PBEsol": 4.332, "PBEsol on the mesh": 4.329}, "spin_in_its_sphere_in_HSE06": {"s": 0.028, "p": 0.073, "d": 4.293}, "isotropic_a_MHz": {"HSE06": -107, "DD-PBE0": -103, "r²SCAN": -73.9, "PBEsol": -85.0, "PBEsol on the mesh": -84.8}, "core's_part_of_a_in_HSE06_MHz": -224, "axial_b_MHz": {"HSE06": 0.19, "DD-PBE0": 0.23, "r²SCAN": 0.24, "PBEsol": 0.4, "PBEsol on the mesh": 0.38}, "principal_values_in_HSE06_MHz": [-108, -107, -107], "quadrupole_coupling_eQVzz/h_MHz": {"HSE06": -7.72, "DD-PBE0": -7.58, "r²SCAN": -7.55, "PBEsol": -7.08, "PBEsol on the mesh": -7.0}, "η_in_HSE06": 0.42}, {"nucleus": "¹¹⁵In", "count": 1, "role": "the defect's own", "place_Å": "0.81 -0.46 -1.31", "from_the_nearest_atom_with_the_most_spin_Å": 3.21, "neighbours": "4 N at 2.08 to 2.11 Å", "spin_on_each_atom": {"HSE06": 0.006, "DD-PBE0": 0.007, "r²SCAN": 0.008, "PBEsol": 0.011, "PBEsol on the mesh": 0.011}, "spin_in_its_sphere_in_HSE06": {"s": 0.001, "p": 0.001, "d": 0.003}, "isotropic_a_MHz": {"HSE06": 8.42, "DD-PBE0": 9.37, "r²SCAN": 10.4, "PBEsol": 13.9, "PBEsol on the mesh": 15.0}, "axial_b_MHz": {"HSE06": 0.61, "DD-PBE0": 0.65, "r²SCAN": 0.67, "PBEsol": 0.8, "PBEsol on the mesh": 0.78}, "principal_values_in_HSE06_MHz": [9.64, 8.34, 7.3], "quadrupole_coupling_eQVzz/h_MHz": {"HSE06": -76.4, "DD-PBE0": -74.8, "r²SCAN": -70.5, "PBEsol": -69.1, "PBEsol on the mesh": -68.3}, "η_in_HSE06": 0.25}, {"nucleus": "⁶⁹Ga", "count": 2, "place_Å": "0.83 -2.33 1.31", "from_the_nearest_atom_with_the_most_spin_Å": 3.24, "neighbours": "4 N at 1.89 to 1.96 Å", "spin_on_each_atom": {"HSE06": 0.01, "DD-PBE0": 0.011, "r²SCAN": 0.011, "PBEsol": 0.015, "PBEsol on the mesh": 0.015}, "spin_in_its_sphere_in_HSE06": {"s": 0.003, "p": 0.003, "d": 0.003}, "isotropic_a_MHz": {"HSE06": 10.1, "DD-PBE0": 11.0, "r²SCAN": 12.6, "PBEsol": 14.4, "PBEsol on the mesh": 14.8}, "axial_b_MHz": {"HSE06": 0.59, "DD-PBE0": 0.6, "r²SCAN": 0.58, "PBEsol": 0.62, "PBEsol on the mesh": 0.61}, "principal_values_in_HSE06_MHz": [11.3, 9.88, 9.14], "axis_of_b_in_HSE06": "-0.19 0.96 -0.19", "quadrupole_coupling_eQVzz/h_MHz": {"HSE06": -13.6, "DD-PBE0": -13.4, "r²SCAN": -13.0, "PBEsol": -12.4, "PBEsol on the mesh": -12.4}, "η_in_HSE06": 0.31}, {"nucleus": "⁶⁹Ga", "count": 2, "place_Å": "-2.43 -0.47 -1.32", "from_the_nearest_atom_with_the_most_spin_Å": 3.23, "neighbours": "4 N at 1.91 to 1.96 Å", "spin_on_each_atom": {"HSE06": 0.007, "DD-PBE0": 0.008, "r²SCAN": 0.008, "PBEsol": 0.011, "PBEsol on the mesh": 0.011}, "spin_in_its_sphere_in_HSE06": {"s": 0.002, "p": 0.003, "d": 0.002}, "isotropic_a_MHz": {"HSE06": 8.89, "DD-PBE0": 9.56, "r²SCAN": 10.9, "PBEsol": 12.2, "PBEsol on the mesh": 12.3}, "axial_b_MHz": {"HSE06": 0.63, "DD-PBE0": 0.63, "r²SCAN": 0.62, "PBEsol": 0.66, "PBEsol on the mesh": 0.66}, "principal_values_in_HSE06_MHz": [10.1, 8.62, 7.91], "axis_of_b_in_HSE06": "0.21 0.11 0.97", "quadrupole_coupling_eQVzz/h_MHz": {"HSE06": -11.8, "DD-PBE0": -11.7, "r²SCAN": -11.3, "PBEsol": -11.2, "PBEsol on the mesh": -11.0}, "η_in_HSE06": 0.22}, {"nucleus": "⁶⁹Ga", "count": 2, "place_Å": "-2.38 -2.30 1.26", "from_the_nearest_atom_with_the_most_spin_Å": 3.18, "neighbours": "4 N at 1.90 to 1.96 Å", "spin_on_each_atom": {"HSE06": 0.01, "DD-PBE0": 0.011, "r²SCAN": 0.011, "PBEsol": 0.015, "PBEsol on the mesh": 0.015}, "spin_in_its_sphere_in_HSE06": {"s": 0.002, "p": 0.003, "d": 0.003}, "isotropic_a_MHz": {"HSE06": 8.28, "DD-PBE0": 8.96, "r²SCAN": 10.2, "PBEsol": 11.8, "PBEsol on the mesh": 12.4}, "axial_b_MHz": {"HSE06": 0.54, "DD-PBE0": 0.54, "r²SCAN": 0.51, "PBEsol": 0.55, "PBEsol on the mesh": 0.55}, "principal_values_in_HSE06_MHz": [9.36, 8.16, 7.31], "axis_of_b_in_HSE06": "0.25 0.95 -0.18", "quadrupole_coupling_eQVzz/h_MHz": {"HSE06": -13.2, "DD-PBE0": -13.0, "r²SCAN": -12.6, "PBEsol": -12.1, "PBEsol on the mesh": -12.1}, "η_in_HSE06": 0.24}, {"nucleus": "⁶⁹Ga", "count": 2, "place_Å": "-3.97 0.44 1.26", "from_the_nearest_atom_with_the_most_spin_Å": 3.16, "neighbours": "4 N at 1.90 to 1.96 Å", "spin_on_each_atom": {"HSE06": 0.011, "DD-PBE0": 0.011, "r²SCAN": 0.012, "PBEsol": 0.016, "PBEsol on the mesh": 0.016}, "spin_in_its_sphere_in_HSE06": {"s": 0.002, "p": 0.003, "d": 0.003}, "isotropic_a_MHz": {"HSE06": 7.99, "DD-PBE0": 8.61, "r²SCAN": 9.61, "PBEsol": 10.8, "PBEsol on the mesh": 12.0}, "axial_b_MHz": {"HSE06": 0.56, "DD-PBE0": 0.56, "r²SCAN": 0.53, "PBEsol": 0.57, "PBEsol on the mesh": 0.56}, "principal_values_in_HSE06_MHz": [9.1, 7.87, 6.99], "quadrupole_coupling_eQVzz/h_MHz": {"HSE06": -12.8, "DD-PBE0": -12.6, "r²SCAN": -12.2, "PBEsol": -11.7, "PBEsol on the mesh": -11.6}, "η_in_HSE06": 0.23}, {"nucleus": "⁶⁹Ga", "count": 1, "place_Å": "0.81 -0.47 3.87", "from_the_nearest_atom_with_the_most_spin_Å": 3.17, "neighbours": "4 N at 1.90 to 1.97 Å", "spin_on_each_atom": {"HSE06": 0.007, "DD-PBE0": 0.007, "r²SCAN": 0.008, "PBEsol": 0.01, "PBEsol on the mesh": 0.01}, "spin_in_its_sphere_in_HSE06": {"s": 0.002, "p": 0.003, "d": 0.002}, "isotropic_a_MHz": {"HSE06": 7.47, "DD-PBE0": 8.11, "r²SCAN": 9.59, "PBEsol": 10.8, "PBEsol on the mesh": 10.8}, "axial_b_MHz": {"HSE06": 0.62, "DD-PBE0": 0.63, "r²SCAN": 0.62, "PBEsol": 0.67, "PBEsol on the mesh": 0.67}, "principal_values_in_HSE06_MHz": [8.71, 7.2, 6.5], "axis_of_b_in_HSE06": "0.75 -0.44 0.49", "quadrupole_coupling_eQVzz/h_MHz": {"HSE06": -13.4, "DD-PBE0": -13.2, "r²SCAN": -12.8, "PBEsol": -12.3, "PBEsol on the mesh": -12.2}, "η_in_HSE06": 0.38}, {"nucleus": "¹⁴N", "count": 1, "place_Å": "0.91 -0.53 0.77", "from_the_nearest_atom_with_the_most_spin_Å": 2.06, "neighbours": "2 Ga at 1.88 to 1.89 Å, 1 Mn at 2.06 Å and 1 In at 2.08 Å", "spin_on_each_atom": {"HSE06": 0.071, "DD-PBE0": 0.077, "r²SCAN": 0.085, "PBEsol": 0.1, "PBEsol on the mesh": 0.098}, "spin_in_its_sphere_in_HSE06": {"s": 0.002, "p": 0.021}, "isotropic_a_MHz": {"HSE06": 1.51, "DD-PBE0": 1.59, "r²SCAN": 2.69, "PBEsol": 1.69, "PBEsol on the mesh": 1.68}, "core's_part_of_a_in_HSE06_MHz": -0.34, "axial_b_MHz": {"HSE06": 0.32, "DD-PBE0": 0.34, "r²SCAN": 0.36, "PBEsol": 0.39, "PBEsol on the mesh": 0.39}, "principal_values_in_HSE06_MHz": [2.16, 1.26, 1.12], "axis_of_b_in_HSE06": "0.82 -0.47 -0.33", "quadrupole_coupling_eQVzz/h_MHz": {"HSE06": -1.42, "DD-PBE0": -1.39, "r²SCAN": -1.34, "PBEsol": -1.23, "PBEsol on the mesh": -1.23}, "η_in_HSE06": 0.02}], "agreement_between_methods": {"about": "Each is against HSE06. The overlap is 1 − Σ|s − s′|/Σ(|s| + |s′|) over all atoms, and is 1 where their spins are the same. The counts and the mean are over the shells above that have a principal value of 5 MHz or more in HSE06, and the mean is of the changes' sizes, in the principal value whose axis lies nearest to that of HSE06's largest.", "DD-PBE0": {"overlap_of_the_atoms'_spins": 0.99, "shells_with_the_same_sign_of_a": "7 of 7", "same_strongest_shell": true, "mean_change_in_the_largest_principal_value_percent": 7}, "r²SCAN": {"overlap_of_the_atoms'_spins": 0.98, "shells_with_the_same_sign_of_a": "7 of 7", "same_strongest_shell": true, "mean_change_in_the_largest_principal_value_percent": 22}, "PBEsol": {"overlap_of_the_atoms'_spins": 0.95, "shells_with_the_same_sign_of_a": "7 of 7", "same_strongest_shell": true, "mean_change_in_the_largest_principal_value_percent": 38}}, "host_crystal": {"space_group": "P6_3mc", "primitive_cell_Å": ["3.1839 0.0000 0.0000", "-1.5920 2.7574 0.0000", "0.0000 0.0000 5.1846"], "supercell_matrix": [[3, -1, 1], [-2, -3, 2], [1, -2, -2]], "nearest_image_Å": 12.6}, "run_times": ["a rough start in PBEsol or PBEsol+U, an HSE06 relaxation, and the couplings in HSE06 and then in the three other methods, and in PBEsol on a mesh, in VASP (156 atoms): 9,054 s on 32 vCPUs (AMD EPYC)."]}